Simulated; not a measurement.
{"formula": "PdAg2Zn5", "space_group": "I4/mmm", "property": "orbital make-up of the electronic states", "method": {"name": "r²SCAN, with Löwdin's projections of the states", "program": "our DFT code", "known_error": "In our tests on 61 crystals, our DFT code and VASP agreed within 0.05 eV on a centre and 1 point on a share nine times in ten, but another choice of orbitals often changes a share by 10 to 60% of itself, and typically moves a centre by 0.1 eV, or by 0.3 for an early metal's d and 0.7 for a metal's p."}, "notes": ["Our DFT code projects the states on free atoms' orbitals, made orthogonal by Löwdin's method, and our own script averages over energy, so counts and shares are approximate.", "A shell's centre is the mean energy of the middle 80% of its filled states, over all its element's atoms, and its marks are the means around their 10% and 90% points. Its count includes its share of the bonds, so a formally empty shell has one too.", "In our tests against measurement (in arXiv:1505.05245 and arXiv:2007.11150), r²SCAN put the d states of Zn and Cd 1.6 to 3.2 eV too high.", "Energies are from the Fermi level, and states are counted down to −12 eV, or −17 for Zn 3d. A shell may have gaps between its marks, so its centre is a mean and needn't be a level. Weight in a distant band can pull a mark far out, and the centre too.", "Densities of states are of both spins, and are converged to about 5%, except beside narrow peaks and in dips. Those at the Fermi level are averaged over about 0.1 eV, so beside a steep edge they take in its tail."], "caution": "Some of these results are doubtful; see the notes after them.", "values": {"filled_shells": {"Pd 4d": {"electrons_per_atom": 9.6, "centre_eV": -3.57, "lower_mark_eV": -5.6, "upper_mark_eV": -2.2}, "Ag 4d": {"electrons_per_atom": 9.9, "centre_eV": -5.44, "lower_mark_eV": -7.0, "upper_mark_eV": -4.3}, "Zn 3d": {"electrons_per_atom": 10.0, "centre_eV": -7.83, "lower_mark_eV": -8.4, "upper_mark_eV": -7.1}}, "states_at_the_fermi_level_per_eV_per_atom": 0.26, "mean_states_per_eV_per_atom_in_ranges_from_the_fermi_level": {"−1.5 to 0 eV": 0.28, "−0.3 to 0 eV": 0.27, "0 to 0.3 eV": 0.24, "0 to 1.5 eV": 0.22}, "shares_at_the_fermi_level_percent": {"Pd 4d": 9, "Ag 4d": 3, "Zn 3d": 1, "the rest": 87}, "states_at_the_fermi_level_per_eV_per_atom_of_its_element": {"Pd 4d": 0.18, "Ag 4d": 0.036, "Zn 3d": 0.005}}, "structure": {"cell": {"a": 4.027, "c": 14.527}, "sites": [["Pd", "2a", 0, 0, 0], ["Ag", "4e", 0, 0, 0.2465], ["Zn", "2b", 0, 0, 0.5], ["Zn", "8g", 0, 0.5, 0.119]], "relaxed_in": "r²SCAN", "starting_structure": "a calculated one from the Alexandria database"}, "ground_state": {"method": "r²SCAN", "program": "our DFT code", "energy_above_hull_meV_per_atom": 28, "magnetic_order": "none"}, "notes_on_the_results": {"notes": ["Within 1.5 eV of the Fermi level the density of states, per eV and atom and averaged over about 0.1 eV, is highest (0.37) at −1.45 eV. Within 1.5 eV of the Fermi level it is lowest (0.19) at +1.20 eV.", "The rest of the states lies in shells that aren't named, such as most elements' outer s, or in no orbital, as between the atoms. At the Fermi level it is so large that the named shells are a poor description. Most metals' empty p shells aren't projected on, so their neighbours' counts and shares take in part of that weight."]}, "run_times": {"this_property": ["Our DFT code, r²SCAN single point with density of states (8 atoms, 9×9×9 k-mesh, 17×17×17 k-mesh for the density of states): 19 s on 16 vCPUs (AMD EPYC)."]}}